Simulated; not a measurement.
{"property": "XPS core-level shifts at a defect", "host": "litharge-type SnO", "formula": "SnO", "space_group": "P4/nmm", "defect": "In on a site of Sn next to Y on a site of Sn", "symbol": "In_Sn–Y_Sn(0)", "charge": 0, "series": ["Core-level shifts of In in litharge-type SnO", "Core-level shifts of Y in litharge-type SnO", "Core-level shifts of the host's atoms around a guest on a site of Sn next to Y on a site of Sn in litharge-type SnO"], "method": "Every value is calculated by DFT, and not measured, in the plane-wave PAW program VASP 6.6.1. The cell has 120 sites, on a lattice from r²SCAN in our DFT code, with one mean-value k-point, a cutoff of 410 eV and the PAW files In_d, O, Sn_d and Y_sv. The start is the lowest state of this charge in an earlier search of many sites, shapes and spins, in r²SCAN and HSE06. Its relaxation is in the meta-GGA r²SCAN, as a closed shell. That state's bonds, charges and core levels are used to choose at most three atoms, within 5.5 Å of the defect. On that structure, r²SCAN, the screened hybrid HSE06 and the GGA PBEsol give each one's binding energy as the difference of two total energies (ΔSCF), without and with a whole core hole. Its electron leaves the cell, the valence electrons relax, and the atoms and the other core electrons are held. The hole has no spin, and there is no spin–orbit coupling. Such an energy holds a constant of the PAW file, so only its shift is given, from a reference in the same supercell. Our own code aligns each cell with the perfect one by its far atoms' core levels, and takes out the potential of a charged defect's images, as Kumagai and Oba's point charges (Phys. Rev. B 89, 195205) in the crystal's calculated static permittivity. Bader charges are from critic2, with the smooth valence density summed in the whole density's basins, so they can differ from all-electron ones. The warm-ups start from neutral atoms' density, which in a charged cell draws a harmless warning from VASP's mixer (BRMIX).", "definitions": "A positive shift is to a higher binding energy. It's that between two peaks of one sample, with one Fermi level, in the limit of few defects. A defect that moves the Fermi level also moves all the peaks together, which isn't counted. A charged defect's own potential is counted, with no screening by free carriers or by a nearby defect of the other sign. The initial-state part is from the Kohn–Sham core level in the ground state, and the screening part is the rest, which is negative where the electrons screen the hole better than at the reference. The final state is the one that an SCF with a closed shell reached, and there are no satellites, widths or intensities. Few atoms lie beside a dilute defect, so a shift doesn't show that its peak could be seen. A small v is a vacancy.", "lab_check": "This method missed its lab check, whose mark was a mean miss of 25%. On 36 shifts of a host's atom with one or two known bonds changed, r²SCAN's mean miss was 0.63 eV, or 56% of the measured shifts' mean size (59% in HSE06 and 52% in PBEsol). Of the 34 that were measured at 0.3 eV or more, it gave 33 the right sign and 1 almost no shift, but it gave the smaller shift of Si–H in silicon the wrong sign. All are lines of O, C, Si, Ge or As, so no metal's line was checked, and none was measured at a lone defect in a bulk crystal. They are of the same bond at a surface, at an interface or in a film, where its strain, screening and charge differ. Our shift was too large in 13 of the 14 where our defect was charged (mostly O–H), and too small in 15 of the 22 where it was neutral. On 6 shifts between two forms of a guest, mostly in heavily doped or implanted samples, r²SCAN's mean miss was 2.55 eV (89%), with every sign right. Most of that miss is from two shifts in SiO₂ between forms of opposite charge, which it made about 2.5 times too large.", "known_error": "In our tests in r²SCAN, a cell about twice as large moved 35 shifts at 16 charged defects by a mean 0.02 eV (1.5% of their mean size) and at most 0.08, and 12 shifts at 6 neutral ones by a mean 0.04 eV (6%) and at most 0.15, at a deep defect in silicon. A cutoff of 600 eV with harder PAW files for the light elements moved 20 shifts by a mean 0.01 eV (0.7%). Like atoms' core levels in the perfect cells differ by up to 0.04 eV, and mostly by under 0.01, so a shift of under 0.1 eV means little. Searching 61 defects again, with three times the random moves, found a lower state at 7 of their 183 stable charges (4%).", "lines": [{"line": "In 3d", "atom": "In1", "which": "the defect's own In", "neighbours_in_r²SCAN": "4 O at 2.33 to 2.36 Å", "Bader_charge_in_r²SCAN_e": 0.77, "against": "the line of In_Sn(-1) in the same crystal", "shift_eV": {"r²SCAN": 0.38, "HSE06": 0.39, "PBEsol": 0.36}, "agreement_between_methods": "The three methods agree on the sign. They span 0.03 eV, or 8% of their mean size.", "parts_in_r²SCAN_eV": {"initial_state": 0.37, "screening": 0.01}, "alignment_and_images_included_in_r²SCAN_eV": 0.12, "reference_sites_in_r²SCAN": [{"neighbours": "4 O at 2.39 to 2.40 Å", "Bader_charge_e": 0.81}]}, {"line": "Y 3d", "atom": "Y2", "which": "the defect's own Y", "neighbours_in_r²SCAN": "4 O at 2.21 to 2.22 Å", "Bader_charge_in_r²SCAN_e": 2.1, "against": "the line of Y_Sn(+1) in the same crystal", "note": "With the hole the lowest empty level lies only 0.19 eV in PBEsol above the highest filled one, at this k-point. So some charge may have fallen towards that hole, or another final state may lie close by, and this shift is less sure. With the hole in the reference the lowest empty level lies only 0.12 eV in r²SCAN and 0.10 eV in PBEsol above the highest filled one, at this k-point. So some charge may have fallen towards that hole, or another final state may lie close by, and this shift is less sure.", "shift_eV": {"r²SCAN": -0.3, "HSE06": -0.32, "PBEsol": -0.27}, "agreement_between_methods": "The three methods agree on the sign. They span 0.05 eV, or 17% of their mean size.", "parts_in_r²SCAN_eV": {"initial_state": -0.26, "screening": -0.04}, "alignment_and_images_included_in_r²SCAN_eV": -0.18, "reference_sites_in_r²SCAN": [{"neighbours": "4 O at 2.20 to 2.21 Å", "Bader_charge_e": 2.12}]}, {"line": "O 1s", "atom": "O8", "which": "the O whose bonds the defect changes most, or one of several such, which is on or near a site of its own, 2.3 Å from the nearest part of the defect", "neighbours_in_r²SCAN": "3 Sn at 2.20 to 2.21 Å and 1 In at 2.34 Å", "Bader_charge_in_r²SCAN_e": -1.31, "against": "the line of O in the perfect crystal", "shift_eV": {"r²SCAN": -0.15, "HSE06": -0.14, "PBEsol": -0.14}, "agreement_between_methods": "The three methods agree on the sign. They span 0.01 eV, or 7% of their mean size.", "parts_in_r²SCAN_eV": {"initial_state": -0.13, "screening": -0.02}, "alignment_and_images_included_in_r²SCAN_eV": -0.06, "reference_sites_in_r²SCAN": [{"neighbours": "4 Sn at 2.23 Å", "Bader_charge_e": -1.32}]}], "structure_in_r²SCAN": {"shape": "One In lies on a 4-fold site of Sn, with 4 O at 2.33 to 2.36 Å. One Y lies on a 4-fold site of Sn, with 4 O at 2.21 to 2.22 Å. Those two atoms are 3.55 Å apart.", "largest_force_eV_per_Å": 0.02, "triplet_above_the_closed_shell_at_this_structure_and_k_point_eV": 0.87, "nearest_and_most_shifted_atoms": {"columns": "atom, x, y and z (Å from the defect's middle), Bader charge (e), and initial-state shift (eV; In 3d, O 1s, Sn 3d and Y 3d) from its own site in the perfect crystal, or for one of the defect's own atoms from its reference", "rows": ["In1 0.869 0.880 1.276 +0.77 +0.37", "Y2 -0.869 -0.879 -1.276 +2.10 -0.26", "O3 1.035 -0.902 -2.390 -1.35 -0.08", "O4 -0.918 1.026 -2.387 -1.35 -0.09", "O5 -0.885 -2.843 -2.319 -1.35 -0.11", "O6 -2.836 -0.920 -2.314 -1.35 -0.11", "O7 0.934 2.882 2.472 -1.31 -0.13", "O8 2.897 0.941 2.439 -1.31 -0.13", "O9 0.945 -0.979 2.698 -1.31 -0.23", "O10 -1.015 0.957 2.700 -1.32 -0.23", "Sn11 1.013 1.009 -3.549 +1.32 +0.05", "Sn12 0.995 -2.836 -3.544 +1.32 +0.03", "Sn13 -2.843 0.973 -3.539 +1.32 +0.03", "Sn14 -2.806 -2.820 -3.519 +1.32 +0.03", "Sn15 2.897 -0.891 3.654 +1.32 -0.08", "Sn16 -0.916 2.898 3.658 +1.32 -0.07", "Sn17 0.920 -2.743 1.441 +1.28 +0.10", "Sn18 -2.778 -2.805 1.432 +1.29 +0.14"]}, "references": {"In_Sn(-1)": "One In lies on a 4-fold site of Sn, with 4 O at 2.39 to 2.40 Å.", "Y_Sn(+1)": "One Y lies on a 4-fold site of Sn, with 4 O at 2.20 to 2.21 Å."}, "primitive_cell_Å": ["3.8079 0.0000 0.0000", "0.0000 3.8079 0.0000", "0.0000 0.0000 4.9387"], "supercell_matrix": [[-1, -2, 2], [2, 1, 2], [-2, 3, 0]], "nearest_image_Å": 13}, "run_times": ["r²SCAN relaxation in VASP, with core levels and a triplet's single point, 3 runs (120 atoms): 680 to 1,474 s each on 16 vCPUs (AMD EPYC, Intel Xeon).", "r²SCAN relaxation of the perfect cell in VASP, with core levels (120 atoms): 358 s on 16 vCPUs (Intel Xeon).", "r²SCAN single point in VASP, and its Bader charges in critic2, 4 runs (120 atoms): 233 to 309 s each on 16 vCPUs (AMD EPYC).", "r²SCAN single points without a core hole and with each, in VASP, from a semilocal warm-up, 4 runs (120 atoms): 1,757 to 2,726 s each on 16 vCPUs (AMD EPYC).", "HSE06 single point without a core hole, in VASP, from a semilocal warm-up, 4 runs (120 atoms): 1,090 to 1,839 s each on 16 vCPUs (AMD EPYC, Intel Xeon).", "HSE06 single point with a core hole, in VASP, from a semilocal warm-up, 6 runs (120 atoms): 1,176 to 2,537 s each on 16 vCPUs (AMD EPYC, Intel Xeon).", "PBEsol single points without a core hole and with each, in VASP, from a semilocal warm-up, 4 runs (120 atoms): 269 to 1,487 s each on 16 vCPUs (AMD EPYC, Intel Xeon).", "PBEsol single point without a core hole, in VASP, from a semilocal warm-up (120 atoms): 191 s on 16 vCPUs (AMD EPYC)."]}